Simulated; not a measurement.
{"formula": "SrNi2Zn2", "space_group": "Fddd", "property": "orbital make-up of the electronic states", "method": {"name": "r²SCAN, with Löwdin's projections of the states", "program": "our DFT code", "known_error": "In our tests on 61 crystals, our DFT code and VASP agreed within 0.05 eV on a centre and 1 point on a share nine times in ten, but another choice of orbitals often changes a share by 10 to 60% of itself, and typically moves a centre by 0.1 eV, or by 0.3 for an early metal's d and 0.7 for a metal's p."}, "notes": ["Our DFT code projects the states on free atoms' orbitals, made orthogonal by Löwdin's method, and our own script averages over energy, so counts and shares are approximate.", "A shell's centre is the mean energy of the middle 80% of its filled states, over all its element's atoms, and its marks are the means around their 10% and 90% points. Its count includes its share of the bonds, so a formally empty shell has one too.", "In our tests against measurement (in arXiv:1505.05245 and arXiv:2007.11150), r²SCAN put the d states of Zn and Cd 1.6 to 3.2 eV too high.", "Energies are from the Fermi level, and states are counted down to −12 eV, or −17 for Zn 3d. A shell may have gaps between its marks, so its centre is a mean and needn't be a level. Weight in a distant band can pull a mark far out, and the centre too.", "Densities of states are of both spins, and are converged to about 5%, except beside narrow peaks and in dips. Those at the Fermi level are averaged over about 0.1 eV, so beside a steep edge they take in its tail.", "The empty d shell of Sr is projected on for the shares, and not for the counts.", "The d shell of Sr is wide enough to take in part of the neighbours' states, so its weight at the Fermi level can be too high."], "caution": "Some of these results are doubtful; see the notes after them.", "values": {"filled_shells": {"Ni 3d": {"electrons_per_atom": 9.1, "centre_eV": -1.59, "lower_mark_eV": -2.6, "upper_mark_eV": -1.0}, "Zn 3d": {"electrons_per_atom": 10.0, "centre_eV": -7.22, "lower_mark_eV": -7.4, "upper_mark_eV": -7.0}}, "states_at_the_fermi_level_per_eV_per_atom": 0.44, "mean_states_per_eV_per_atom_in_ranges_from_the_fermi_level": {"−1.5 to 0 eV": 1.36, "−0.3 to 0 eV": 0.34, "0 to 0.3 eV": 0.48, "0 to 1.5 eV": 0.52}, "shares_at_the_fermi_level_percent": {"Ni 3d": 41, "Sr 4d": 17, "Zn 3d": 1, "the rest": 41}, "states_at_the_fermi_level_per_eV_per_atom_of_its_element": {"Sr 4d": 0.37, "Ni 3d": 0.45, "Zn 3d": 0.008}}, "structure": {"origin_choice": 2, "cell": {"a": 5.487, "b": 10.312, "c": 12.752}, "sites": [["Sr", "8a", 0.125, 0.125, 0.125], ["Ni", "16g", 0.125, 0.125, 0.5184], ["Zn", "16f", 0.125, 0.4353, 0.125]], "relaxed_in": "r²SCAN", "starting_structure": "a calculated one from the Alexandria database"}, "ground_state": {"method": "r²SCAN", "program": "our DFT code", "energy_above_hull_meV_per_atom": 85, "magnetic_order": "none"}, "notes_on_the_results": {"notes": ["Within 1.5 eV of the Fermi level the density of states, per eV and atom and averaged over about 0.1 eV, is highest (3.33) at −1.30 eV. It stays above half of that from −2.12 to −0.98 eV, which reaches beyond those 1.5 eV. Within 1.5 eV of the Fermi level it is lowest (0.33) at −0.15 eV.", "The rest of the states lies in shells that aren't named, such as most elements' outer s, or in no orbital, as between the atoms. At the Fermi level it is so large that the named shells are a poor description. Most metals' empty p shells aren't projected on, so their neighbours' counts and shares take in part of that weight."]}, "run_times": {"this_property": ["Our DFT code, r²SCAN single point with density of states, 2 runs (10 atoms, 8×8×8 k-mesh, 15×15×15 k-mesh for the density of states): 60 to 77 s each on 16 vCPUs (Intel Xeon).", "Of these, the runs added for the analysis of the shells (methods run: r²SCAN) used 21 vCPU-minutes.", "Of these, the runs added for the analysis of the Fermi level (methods run: r²SCAN) used 16 vCPU-minutes.", "A calculation may also rest on runs that weren't added for it."]}}